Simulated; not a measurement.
{"formula": "Nb3SI4Cl3", "space_group": "P3m1", "property": "orbital make-up of the electronic states", "method": {"name": "r²SCAN+rVV10, with Löwdin's projections of the states", "program": "our DFT code", "known_error": "In our tests on 61 crystals, our DFT code and VASP agreed within 0.05 eV on a centre and 1 point on a share nine times in ten, but another choice of orbitals often changes a share by 10 to 60% of itself, and typically moves a centre by 0.1 eV, or by 0.3 for an early metal's d and 0.7 for a metal's p."}, "notes": ["Our DFT code projects the states on free atoms' orbitals, made orthogonal by Löwdin's method, and our own script averages over energy, so counts and shares are approximate.", "A shell's centre is the mean energy of the middle 80% of its filled states, over all its element's atoms, and its marks are the means around their 10% and 90% points. Its count includes its share of the bonds, so a formally empty shell has one too.", "Energies are from the valence-band top, and states are counted down to −17 eV. A shell may have gaps between its marks, so its centre is a mean and needn't be a level. Weight in a distant band can pull a mark far out, and the centre too.", "The shares of the highest filled and the lowest empty state are means over any states that are degenerate with them. Those within 0.3 eV can differ, since a flatter band nearby can outweigh that state.", "The rest of the states lies in shells that aren't named, such as most elements' outer s, or in no orbital, as between the atoms. Most metals' empty p shells aren't projected on, so their neighbours' counts and shares take in part of that weight.", "These states are calculated without spin–orbit coupling, which would split I 5p."], "caution": "The crystal's structure or ground state is in some doubt; see the notes after the results.", "values": {"filled_shells": {"Nb 4d": {"electrons_per_atom": 4.0, "centre_eV": -2.45, "lower_mark_eV": null, "upper_mark_eV": -0.1}, "S 3p": {"electrons_per_atom": 4.3, "centre_eV": -3.14, "lower_mark_eV": -4.5, "upper_mark_eV": -1.2}, "I 5p": {"electrons_per_atom": 5.2, "centre_eV": -2.47, "lower_mark_eV": -4.4, "upper_mark_eV": -0.7}, "Cl 3p": {"electrons_per_atom": 5.2, "centre_eV": -4.65, "lower_mark_eV": -5.5, "upper_mark_eV": -2.9}}, "shares_within_0.3_eV_of_the_valence_band_top_percent": {"Nb 4d": 74, "I 5p": 17, "S 3p": 4, "Cl 3p": 2, "the rest": 3}, "shares_within_0.3_eV_of_the_conduction_band_bottom_percent": {"Nb 4d": 70, "Cl 3p": 17, "I 5p": 7, "S 3p": 2, "the rest": 4}, "shares_of_the_highest_filled_state_percent": {"Nb 4d": 75, "I 5p": 16, "S 3p": 4, "Cl 3p": 2, "the rest": 4}, "shares_of_the_lowest_empty_state_percent": {"Nb 4d": 71, "Cl 3p": 17, "I 5p": 5, "S 3p": 1, "the rest": 5}}, "structure": {"cell": {"a": 7.382, "c": 6.464}, "sites": [["Nb", "3d", 0.129, 0.871, 0], ["S", "1a", 0, 0, 0.2698], ["I", "1b", "1/3", "2/3", 0.7635], ["I", "3d", 0.5035, 0.4965, 0.2432], ["Cl", "3d", 0.8416, 0.1584, 0.7592]], "relaxed_in": "r²SCAN+rVV10", "starting_structure": "a calculated one, made by putting other elements into a structure from the Materials Project or the Crystallography Open Database and relaxing it with the learned potential PET-OMat"}, "ground_state": {"method": "r²SCAN+rVV10", "program": "our DFT code", "energy_above_hull_meV_per_atom": 1, "magnetic_order": "none"}, "notes_on_the_results": {"notes": ["Part of Nb 4d lies far down, among the s bands, which pull its lower mark down to −7.7 eV, so that isn't given as a value.", "The remaining notes are on the crystal's structure and ground state.", "At its size, the gap in r²SCAN+rVV10 is typically 20 to 40% too narrow, by our tests, and can be under half the real one."]}, "run_times": {"this_property": ["Our DFT code, r²SCAN+rVV10 single point with density of states (11 atoms, 4×4×4 k-mesh, 9×9×9 k-mesh for the density of states): 33 s on 16 vCPUs (Intel Xeon)."]}}